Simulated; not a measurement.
{"formula": "GdC2", "space_group": "I4/mmm", "property": "plasma frequency and Fermi velocity", "method": {"name": "r²SCAN", "program": "The DFT code and BoltzTraP2 26.3.1", "known_error": "In our tests on 28 metals, its plasma frequencies missed the measured ones by 13% in the median and were mostly too high, most of all in the magnets Fe and FeSn, at 1.7 and 2.6 times the measured."}, "notes": ["BoltzTraP2 interpolated the bands from 220 irreducible k-points. The sums over the Fermi surface are at 300 K, without spin–orbit coupling. The plasma frequency is Drude's, unscreened. All electrons are taken to have one mean free path λ, which isn't calculated. Correlations that make electrons heavier are left out.", "These are the figures of the magnetic order that is given, and can change much with that order.", "The remaining notes are on the crystal's structure and ground state.", "A real form can lie above another if it is made at high pressure or temperature. DFT can also misrank two forms, as r²SCAN puts rutile above anatase, and hcp Co above bcc.", "r²SCAN can choose the wrong magnetic order in a metal."], "caution": "The crystal's structure or ground state is in some doubt; see the notes after the results.", "values": {"plasma_frequency_eV": 5.96, "rms_fermi_velocity_1e5_m_per_s": 8.76, "resistivity_times_mean_free_path_1e-16_ohm_m2": 12.5, "lowest_plasma_frequency_eV": 5.91, "highest_plasma_frequency_eV": 6.04, "resistivity_times_mean_free_path_along_best_axis_1e-16_ohm_m2": 12.0, "resistivity_times_mean_free_path_along_worst_axis_1e-16_ohm_m2": 12.8}, "structure": {"cell": {"a": 3.723, "c": 6.266}, "sites": [["Gd", "2a", 0, 0, 0], ["C", "4e", 0, 0, 0.397]], "relaxed_in": "r²SCAN", "starting_structure": "a calculated one from the Materials Project"}, "ground_state": {"method": "r²SCAN", "program": "dft", "energy_above_hull_meV_per_atom": 31, "magnetic_order": "antiferromagnetic"}, "notes_on_the_results": {"notes": ["The plasma frequency is 5.91 eV in the ab plane and 6.04 along c, with a root mean square of 5.96. On their own k-mesh, these sums have 0.26 states per eV and atom at the Fermi level.", "The resistivity times λ is 12.8 × 10⁻¹⁶ Ω m² in the ab plane and 12.0 along c, with a harmonic mean of 12.5.", "The remaining notes are on the crystal's structure and ground state.", "The crystal lies 31 meV per atom above another structure of this formula, one from our own calculations in space group Immm."]}, "run_times": {"this_property": ["r²SCAN single point with band energies, 3 runs (6 atoms, 2,744 k-points, spin-polarised): from 8 s (bands at 90 k-points) to 11 s (bands at 320 k-points) on 16 vCPUs (AMD EPYC), summing to 30 s.", "BoltzTraP2, band interpolation and Boltzmann transport, 2 runs (6 atoms, 8 bands): 13 s (90 irreducible k-points) and 17 s (220 irreducible k-points) on 4 vCPUs (AMD EPYC).", "Together these used 10 vCPU-minutes."]}}